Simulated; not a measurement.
{"formula": "KCeMo2O8", "space_group": "P-3m1", "property": "effective masses", "method": {"name": "r²SCAN+U without spin–orbit coupling or phonons, as the bare bands' conductivity masses, averaged over each edge's carriers at 300 K", "program": "The DFT code and BoltzTraP2 26.3.1"}, "notes": ["A carrier's mass is the harmonic mean over directions.", "The distance to the next band is the least at one k-point, among the states within 0.1 eV of the edge.", "A density-of-states mass is that of one band with both spins which would hold as many carriers.", "The moments are held in their order, which a real crystal may have lost at 300 K. Another order, even of nearly the same energy, can halve or double a heavy mass.", "Values are capped at 50 mₑ. A heavier mass is only rough, and the interpolation's noise can make it far too light.", "These masses can depend strongly on the U, and with the same U two codes differed by a quarter in one of our tests. Real carriers in such a crystal may hop as small polarons, which are left out.", "The remaining notes are on the crystal's structure and ground state.", "In our tests on UO₂, CeO₂ and CeF₃, the gap in r²SCAN+U was about 1 to 3 eV too narrow (against the measured gaps in Chen and Kaltsoyannis, J. Phys. Chem. C 126, 11426, 2022; Lukens et al., Chemical Science, 2023; and Itoh et al., Journal of Luminescence, 2009).", "r²SCAN+U can choose the wrong magnetic order, or give one to a crystal that really has none."], "caution": "Some of these results are doubtful; see the notes after them.", "values": {"electron_mass_mₑ": 2.9, "electron_masses_by_direction_mₑ": {"in the ab plane": 2.0, "along c": 30}, "electron_density_of_states_mass_mₑ": 3.8, "effective_density_of_conduction_states_at_300_K_per_cm3": 1.8e+20, "conduction_bottom_at": "Γ", "distance_to_the_next_conduction_band_of_its_spin_eV": 0.0, "distance_to_the_conduction_bottom_of_the_other_spin_eV": 0.04, "hole_mass_mₑ": "over 50", "hole_masses_by_direction_mₑ": {"in the ab plane": "over 50", "along c": "over 50"}, "hole_density_of_states_mass_mₑ": 28, "effective_density_of_valence_states_at_300_K_per_cm3": 3.6e+21, "valence_top_at": "K", "distance_to_the_next_valence_band_of_its_spin_eV": "over 3", "distance_to_the_valence_top_of_the_other_spin_eV": "over 3"}, "structure": {"cell": {"a": 6.05, "c": 7.525}, "sites": [["K", "1a", 0, 0, 0], ["Ce", "1b", 0, 0, 0.5], ["Mo", "2d", "1/3", "2/3", 0.2179], ["O", "2d", "1/3", "2/3", -0.0106], ["O", "6i", 0.1725, 0.8275, 0.296]], "relaxed_in": "r²SCAN+U (U = 1 eV on Ce and 2.7 eV on Mo)", "starting_structure": "a calculated one from the Alexandria database"}, "ground_state": {"method": "r²SCAN+U", "program": "dft", "energy_above_hull_meV_per_atom": 50, "magnetic_order": "ferromagnetic", "kind_of_order_is_decided_in_this_method": false}, "notes_on_the_results": {"notes": ["Two bands of one spin meet at the conduction bottom, to within 5 meV.", "The valence band comes within 0.02 eV of its top at Γ too.", "Holes, whose edge lies at K: 2200 mₑ in the ab plane and 13000 along c, with a harmonic mean of 3100. Their band comes within 0.02 eV of that edge at Γ, where the gap counts as direct. Their density-of-states mass, that of one band with both spins which would hold as many carriers as all their valleys do, is 27.6 mₑ. At the edge's own wavevector, the next band of its spin lies 3.34 eV lower. Among the states within 0.1 eV of the edge, that vertical distance falls to about 3.16 eV. The other spin's edge lies about 3.16 eV lower.", "The gap of these bands, 1.45 eV, is well under HSE06's, 3.02, so their edges may be other states than the real ones, or have other shapes.", "The conduction band may be cerium's 4f, which r²SCAN misplaces.", "The remaining notes are on the crystal's structure and ground state.", "The crystal lies 50 meV per atom above another structure of this formula, one from the Materials Project in space group I-4.", "The magnetic order is undecided, since the lowest states are too close to rank with confidence."], "on_the_method": {"known_error": "We have no test on magnets or on bands as narrow as its holes', whose masses depend strongly on the functional and the U, and whose real carriers often hop as small polarons."}}, "run_times": {"this_property": ["r²SCAN+U single point with band energies, 5 runs (12 atoms, 144 k-points, spin-polarised): from 20 s (bands at 38 k-points) to 60 s (bands at 320 k-points) on 16 vCPUs (Intel Xeon), summing to 3.6 min.", "BoltzTraP2, band interpolation and Boltzmann transport (12 atoms, 9 bands, 374 irreducible k-points): 5 s on 4 vCPUs (AMD EPYC).", "Together these used 59 vCPU-minutes."]}}